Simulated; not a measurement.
{"property": "core-level binding energies and their shifts (XPS)", "surface": "α-cristobalite SiO₂(101) with 4.9 single silanols per nm²", "species": "W(NtBu)2(NMe2)2 (bis(tert-butylimido)bis(dimethylamido)tungsten), adsorbed whole. No atom of it is within bonding distance of the surface. It accepts 3 hydrogen bonds.", "structure_from": "r²SCAN+rVV10 in our DFT code relaxed it, after a search with a learned potential. It's the lowest structure found in which the adsorbate stays whole, and its reactions, which may lead lower, weren't searched for. In that functional it lies at -1.16 eV from the clean slab and the free adsorbate.", "series": ["Core levels after adsorption of compounds of W on α-cristobalite SiO₂(101) with 4.9 single silanols per nm², changing the ligands", "Core levels after adsorption of W(NtBu)2(NMe2)2 on hydroxylated crystalline oxides, changing the oxide", "Core levels after adsorption of W(NtBu)2(NMe2)2 on hydroxylated SiO₂, changing its form and face", "Core levels after adsorption of W(NtBu)2(NMe2)2 on the metals, nitrides and oxides that meet in selective deposition, changing the surface", "Core levels after adsorption of W(NtBu)2(NMe2)2 on α-cristobalite SiO₂(101), changing how the surface is ended"], "slab": "The slab was cut from the bulk crystal, with two sheets of tetrahedra. Its lowest layers are held at the bulk's places, and their cut bonds are capped with H. Its top was annealed with the learned potential PET-MAD-S 1.6, and r²SCAN+rVV10 then chose among several forms. Here its cell has 64 O, 32 Si, 46 H, W, 12 C and 4 N in all, on 1.63 nm², which makes 0.61 of the added species per nm².", "definition": "A binding energy is the energy that takes one electron out of that atom's core shell, with the other electrons relaxed and the nuclei held, as in the main line of an X-ray photoelectron spectrum (XPS). It counts from the clean face's vacuum level, with the substrate's own lines held where they are on the clean face, as spectra are aligned in practice. A measured spectrum counts from the sample's Fermi level, and so lies several eV lower, so it's the distances between the lines here, the substrate's included, that compare with one. A shift is this line less the other, so that a positive one is a higher binding energy. Its initial-state part is the change in the depth of the shell's Kohn–Sham level without a hole, and its final-state part is the rest, which is negative where the hole is better screened. Satellites, multiplets and vibrations are left out.", "method": "Plane-wave PAW DFT in VASP 6.6.1, in r²SCAN, HSE06 and PBEsol, all on that one structure, with a cutoff of 450 eV, real-space projectors, Gaussian smearing of 0.05 eV, the Γ point, and the Coulomb kernel cut off across the vacuum. The PAW files are O, Si_GW, H, W_sv_GW, C and N_GW. Each energy is the difference of two self-consistent total energies, with and without the hole (ΔSCF). The hole is spherical and has no spin, and the rest of the core is frozen. The runs have no spin. The electron leaves the slab. Our own classical correction turns the thin slab, with a hole in every cell, into a thick solid with one hole. It treats the hole as a charge in a layered dielectric (after Komsa and Pasquarello, Phys. Rev. Lett. 110, 095505, 2013), whose permittivity is the slab's own answer to a field in r²SCAN. With a hole the bands' fillings are held, with few or no empty bands, so VASP's warnings of too few bands and of their order are expected. The energy is minimised until a step gains under 3 meV, or for at most 16 steps (twice, if those still gain over 30), in PBEsol from the ground state's orbitals, and then in each other functional from the last one's. That aims at the state which grows out of the ground state, though where the hole pulls an empty level down, electrons can drift into it. Charges are Bader's, from critic2, and count the hole's own. They're only a rough guide to a shift, since a hole makes its atom's basin swell, and the border between two atoms of one element moves easily. So a species' gain of Bader electrons overstates what the hole draws from the slab, most of all where its atom is bonded to the surface. A bond here is a distance within about 0.4 Å of the sum of two covalent radii.", "scale": "The calculation gives only differences, so each functional is made to match one measured line of each element, which no shift depends on: W 4f7/2 at 31.4 eV from the Fermi level in tungsten (as given by the X-Ray Data Booklet), with HSE06 made to match r²SCAN on a smaller cell of it; N 1s at 405.52 eV in NH3 gas (as given by Jana and Herbert, 2023); C 1s at 290.84 eV in CH4 gas (as given by Wang and Chong, 2025); O 1s at 539.9 eV in H2O gas (as given by Ozaki et al., 2016); Si 2p3/2 at 107.1 eV in SiH4 gas (our estimate from the 107.3 eV that Ozaki et al., 2016 give for Si 2p, which we take for the doublet's centre).", "known_errors": "Our lab check was on OH, water and small molecules on oxides, half of them on TiO₂. r²SCAN missed 14 measured shifts between two lines of one element in one sample by 0.30 eV on average, or 11% of their mean size (HSE06 by 0.31 eV and PBEsol by 0.29 eV), and by 1.1 at most, and had the right sign in 14 of the 14 of 0.2 eV or more. It missed 4 distances between lines of unlike elements by 0.34 eV on average, or 0.16% (HSE06 by 0.26 eV and PBEsol by 0.53 eV), and by 0.5 at most. That met our own marks. It had no case like this one, with such a species on this sort of substrate, so these values' errors may be larger. A transition metal's own line in a compound is less sure: r²SCAN missed 6 measured shifts of Ti, Cr, Fe and Co between gases by 0.45 eV on average, or 18% (HSE06 by 0.30 eV). The scale of W is set in a metallic crystal, and carries over to other materials less well. On such scales r²SCAN's binding energies of gases were off from measurements by -0.1 to +0.1 eV for Sn, -1.2 to -0.3 eV for Ti, -1.1 to -0.3 eV for Cr, +0.3 to +0.4 eV for Fe and +0.2 to +0.9 eV for Co (at most 0.3%), and no other element was tested. A distance between such a line and another element's has that error too, and shifts between like compounds should be surer. On the molecules by which we chose the PAW files, r²SCAN's shifts differed on average from those of all-electron PySCF, whose whole core relaxes, by 0.07 eV for W (1%; 4 molecules; 0.03 eV in the final-state part alone), 0.04 eV for N (1%; 8 molecules; 0.02 eV in the final-state part alone), 0.05 eV for C (1%; 10 molecules; 0.03 eV in the final-state part alone), 0.03 eV for O (2%; 8 molecules; 0.05 eV in the final-state part alone) and 0.18 eV for Si (7%; 6 molecules; 0.11 eV in the final-state part alone). In tests on a few insulators and semiconductors, a line moved by 0.03 eV on average and 0.16 at most with the holes twice as far apart, at the same coverage (21 holes, in PBEsol); by 0.03 eV on average and 0.10 at most with a thicker slab (9 holes, in PBEsol); by 0.01 eV on average and 0.08 at most with a finer k-mesh (15 holes, in PBEsol); by 0.03 eV on average and 0.13 at most with a cutoff of 600 eV and exact projectors (9 holes, in r²SCAN). Between our thin slabs of one compound, the distance of the substrate's own lines from each other varies by up to about 0.4 eV (0.7 in SrTiO₃). No shift of a surface species from a free molecule was checked against measurements, and such a one also has the error of the face's vacuum level. The lines are for this coverage, and include the field of the species in the other cells. In three PBEsol tests outside metals, a quarter of the coverage moved a line by 0.14 to 0.37 eV, or 14 to 27% of the species' change to the vacuum level. A line also depends on its structure: bonds 0.02 Å shorter moved one molecule's Hf 4f by 0.22 eV.", "substrate": {"about": "Its own lines are of a hole on one atom near the clean slab's middle, which is only 4 Å under its outermost atoms, moved by their initial-state shifts to the mean of that element's atoms there.", "binding_energy_eV": {"Si 2p3/2": {"r²SCAN": 108.64, "HSE06": 108.69, "PBEsol": 108.4}, "O 1s": {"r²SCAN": 537.97, "HSE06": 537.95, "PBEsol": 537.94}}, "electronic_permittivity_in_the_slab's_middle_in_r²SCAN": 2.2, "change_of_the_vacuum_level_from_the_clean_face's_in_r²SCAN_eV": -1.03}, "lines": [{"line": "W 4f7/2", "atom": "W1", "which_is": "W in W(NtBu)2(NMe2)2 (which has no bond to the surface), bonded to 4 N", "atoms_like_it_with_itself": 1, "bond_lengths_ang": {"N": [1.75, 1.78, 1.98, 1.98]}, "height_over_the_clean_face's_outermost_heavy_atom_ang": 2.9, "binding_energy_eV": {"r²SCAN": 39.02, "HSE06": 39.2, "PBEsol": 38.72}, "shifts": [{"from": "free W(NtBu)2(NMe2)2's W bonded to 4 N", "eV": {"r²SCAN": 0.88, "HSE06": 0.89, "PBEsol": 0.86}, "initial-state_part_in_r²SCAN_eV": 1.46, "final-state_part_in_r²SCAN_eV": -0.58}], "in_r²SCAN": {"bader_charge_without_and_with_the_hole_e": [2.4, 2.12], "species'_gain_of_bader_electrons_with_the_hole": 0.08, "correction_for_the_hole's_images_already_included_eV": 2.39}}, {"line": "N 1s", "atom": "N2", "which_is": "N in W(NtBu)2(NMe2)2 (which has no bond to the surface), bonded to 2 C and W", "atoms_like_it_with_itself": 2, "bond_lengths_ang": {"C": [1.46, 1.46], "W": [1.98]}, "hydrogen_bonds": ["accepted from O, 2.04 Å from the H"], "height_over_the_clean_face's_outermost_heavy_atom_ang": 2.3, "binding_energy_eV": {"r²SCAN": 404.08, "HSE06": 404.15, "PBEsol": 404.24}, "shifts": [{"from": "free W(NtBu)2(NMe2)2's N bonded to 2 C and W", "eV": {"r²SCAN": 0.76, "HSE06": 0.77, "PBEsol": 0.74}, "initial-state_part_in_r²SCAN_eV": 1.32, "final-state_part_in_r²SCAN_eV": -0.56}], "in_r²SCAN": {"bader_charge_without_and_with_the_hole_e": [-1.24, -1.18], "species'_gain_of_bader_electrons_with_the_hole": 0.07, "range_of_the_like_atoms'_initial-state_shifts_from_this_one_eV": [0.0, 0.16], "correction_for_the_hole's_images_already_included_eV": 2.36}}, {"line": "C 1s", "atom": "C3", "which_is": "C in W(NtBu)2(NMe2)2 (which has no bond to the surface), bonded to 3 H and N", "atoms_like_it_with_itself": 4, "bond_lengths_ang": {"H": [1.09, 1.1, 1.1], "N": [1.46]}, "height_over_the_clean_face's_outermost_heavy_atom_ang": 2.2, "binding_energy_eV": {"r²SCAN": 291.27, "HSE06": 291.3, "PBEsol": 291.2}, "shifts": [{"from": "free W(NtBu)2(NMe2)2's C bonded to 3 H and N", "eV": {"r²SCAN": 0.4, "HSE06": 0.41, "PBEsol": 0.37}, "initial-state_part_in_r²SCAN_eV": 1.0, "final-state_part_in_r²SCAN_eV": -0.6}], "in_r²SCAN": {"bader_charge_without_and_with_the_hole_e": [0.3, -0.75], "species'_gain_of_bader_electrons_with_the_hole": 0.04, "range_of_the_like_atoms'_initial-state_shifts_from_this_one_eV": [-0.15, 0.15], "correction_for_the_hole's_images_already_included_eV": 2.34}}, {"line": "N 1s", "atom": "N4", "which_is": "N in W(NtBu)2(NMe2)2 (which has no bond to the surface), bonded to C and W", "atoms_like_it_with_itself": 2, "bond_lengths_ang": {"C": [1.44], "W": [1.75]}, "height_over_the_clean_face's_outermost_heavy_atom_ang": 4.6, "binding_energy_eV": {"r²SCAN": 402.96, "HSE06": 403.06, "PBEsol": 403.14}, "shifts": [{"from": "free W(NtBu)2(NMe2)2's N bonded to C and W", "eV": {"r²SCAN": 0.9, "HSE06": 0.92, "PBEsol": 0.86}, "initial-state_part_in_r²SCAN_eV": 1.44, "final-state_part_in_r²SCAN_eV": -0.54}], "in_r²SCAN": {"bader_charge_without_and_with_the_hole_e": [-1.22, -1.11], "species'_gain_of_bader_electrons_with_the_hole": 0.08, "range_of_the_like_atoms'_initial-state_shifts_from_this_one_eV": [0.0, 0.1], "correction_for_the_hole's_images_already_included_eV": 2.41}}, {"line": "C 1s", "atom": "C5", "which_is": "C in W(NtBu)2(NMe2)2 (which has no bond to the surface), bonded to N and 3 C", "atoms_like_it_with_itself": 2, "bond_lengths_ang": {"N": [1.45], "C": [1.53, 1.53, 1.53]}, "height_over_the_clean_face's_outermost_heavy_atom_ang": 2.8, "binding_energy_eV": {"r²SCAN": 291.51, "HSE06": 291.61, "PBEsol": 291.6}, "shifts": [{"from": "free W(NtBu)2(NMe2)2's C bonded to N and 3 C", "eV": {"r²SCAN": 0.52, "HSE06": 0.52, "PBEsol": 0.49}, "initial-state_part_in_r²SCAN_eV": 1.05, "final-state_part_in_r²SCAN_eV": -0.53}], "in_r²SCAN": {"bader_charge_without_and_with_the_hole_e": [0.43, -0.68], "species'_gain_of_bader_electrons_with_the_hole": 0.05, "range_of_the_like_atoms'_initial-state_shifts_from_this_one_eV": [0.0, 0.25], "correction_for_the_hole's_images_already_included_eV": 2.38}}, {"line": "C 1s", "atom": "C6", "which_is": "C in W(NtBu)2(NMe2)2 (which has no bond to the surface), bonded to 3 H and C", "atoms_like_it_with_itself": 6, "bond_lengths_ang": {"H": [1.09, 1.09, 1.09], "C": [1.53]}, "height_over_the_clean_face's_outermost_heavy_atom_ang": 4.2, "binding_energy_eV": {"r²SCAN": 290.4, "HSE06": 290.43, "PBEsol": 290.41}, "shifts": [{"from": "free W(NtBu)2(NMe2)2's C bonded to 3 H and C", "eV": {"r²SCAN": 0.54, "HSE06": 0.55, "PBEsol": 0.52}, "initial-state_part_in_r²SCAN_eV": 1.0, "final-state_part_in_r²SCAN_eV": -0.46}], "in_r²SCAN": {"bader_charge_without_and_with_the_hole_e": [-0.01, -1.1], "species'_gain_of_bader_electrons_with_the_hole": 0.06, "range_of_the_like_atoms'_initial-state_shifts_from_this_one_eV": [-0.27, 0.22], "correction_for_the_hole's_images_already_included_eV": 2.44}}], "agreement_of_the_functionals": {"shifts_whose_sign_they_agree_on": 6, "shifts_whose_sign_they_disagree_on": 0, "their_mean_span": "0.04 eV, or 6% of the shifts' mean size"}, "structure": {"about": "In Å, with z along the outward normal. The atoms with lines are numbered, and the rest of the species and the slab's nearest atoms follow.", "cell_ang": [[12.857, 0.0, 0.0], [-2.052, 12.692, 0.0], [0.0, 0.0, 26.0]], "atoms": ["W1 0.00 0.00 0.00", "N2 -1.32 -1.34 -0.63", "C3 -1.05 -2.78 -0.66", "N4 -0.22 0.21 1.72", "C5 2.96 -1.06 -0.08", "C6 3.33 -0.52 1.30", "C 2.97 -2.59 -0.08", "C 3.94 -0.53 -1.13", "N 1.61 -0.62 -0.42", "H 2.69 -2.98 -1.06", "H 2.28 -2.98 0.67", "H 3.98 -2.96 0.14", "H 3.89 0.56 -1.19", "H 4.96 -0.82 -0.87", "H 3.71 -0.93 -2.12", "H 2.63 -0.89 2.05", "H 3.31 0.57 1.31", "H 4.34 -0.85 1.57", "C 0.72 1.20 3.73", "C -0.34 0.25 3.16", "C -0.14 -1.17 3.71", "C -1.74 0.75 3.52", "H 1.72 0.85 3.47", "H 0.59 2.20 3.32", "H 0.63 1.25 4.82", "H -0.89 -1.85 3.29", "H 0.85 -1.54 3.45", "H -0.24 -1.17 4.80", "H -1.90 1.75 3.11", "H -1.87 0.79 4.60", "H -2.50 0.09 3.10", "C -1.02 2.80 -0.13", "N -0.26 1.77 -0.85", "C 0.77 2.39 -1.69", "H -1.46 3.51 -0.85", "H -1.83 2.36 0.44", "H -0.37 3.36 0.55", "H 0.31 3.09 -2.39", "H 1.31 1.64 -2.25", "H 1.48 2.95 -1.07", "C -2.69 -1.07 -0.19", "H -2.87 0.01 -0.16", "H -2.87 -1.48 0.82", "H -3.40 -1.51 -0.89", "H -0.04 -2.97 -1.04", "H -1.77 -3.28 -1.32", "H -1.13 -3.23 0.34", "H 1.34 -1.14 -2.08", "H -1.80 -1.38 -2.62", "H -1.85 1.67 -2.27", "O -1.15 3.67 -4.21", "O -2.56 -1.54 -3.20", "H 1.29 -3.72 -3.10", "O 2.60 0.44 -4.21", "O -2.61 1.99 -2.77", "O 1.21 -1.52 -2.99", "H 4.12 -4.82 -2.58", "O 1.37 3.80 -4.92", "O 1.45 -4.67 -3.20", "O 0.02 0.25 -4.60", "Si 1.37 -0.61 -4.31", "Si -0.08 4.45 -5.15", "O 4.92 -4.30 -2.75", "O 3.05 4.76 -3.13", "O 3.73 -2.87 -4.64", "Si -2.38 2.62 -4.24", "O -1.64 -3.57 -4.72", "O 5.12 0.60 -4.91"]}, "run_times": ["the ground state of a slab in VASP, in PBEsol and then r²SCAN and then HSE06, with its answer to a field (159 atoms): 2,389 s on 16 vCPUs (AMD EPYC).", "a core hole of a slab in VASP, in PBEsol and then r²SCAN and then HSE06, 6 runs (159 atoms): 1,075 to 2,134 s each on 16 vCPUs (AMD EPYC, Intel Xeon)."]}